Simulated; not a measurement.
{"property": "binding energies and charge levels of a defect pair", "host": "monoclinic HfO₂", "formula": "HfO2", "space_group": "P2_1/c", "defect": "La on a site of Hf next to Si on a site of Hf", "symbol": "La_Hf–Si_Hf", "method": "The defects' values and the gaps are calculated by DFT, and not measured. The main ones are the hybrid HSE06's, with PBE0's and r²SCAN's beside them where those were obtained. The program is the DFT code, a plane-wave PAW code, at 420 eV, with one mean-value k-point in each supercell. In every functional the cell is held at r²SCAN's lattice, and the host's sites and the distances between them are r²SCAN's. At each charge r²SCAN relaxed many starts in the small cell (sites, bonds made or broken, spins and random moves), and the best of those in the main cell. HSE06 then relaxed the best few at the charges that might be stable, with further starts where a carrier might settle on one atom. PBE0, whose gap is wider, relaxed HSE06's lowest states again. Charged cells have Kumagai and Oba's correction (Phys. Rev. B 89, 195205), by our own code, with the static permittivity. Band edges are the perfect crystal's in the same functional, a hybrid's from a coarse mesh plus r²SCAN's change to a fine one, and they aren't shifted to the measured gap. As a check of the size, r²SCAN's lowest structures were relaxed again in the large cell. There is no spin–orbit coupling, dispersion term or vibrational energy. Each run's spin is collinear and fixed. Open shells with no net spin were tried only on dangling bonds in a covalent crystal, or where some moments had turned over by themselves. Holes on separate anions were mostly tried only with parallel spins, so their net spin is undecided.", "known_error": "Against 60 measured levels of pairs, most of them in Si and none a deep one in an oxide, this method's HSE06 missed by 0.09 eV on average and by at most 0.42, so close levels or spins may be in the wrong order, and 14 of the 60 came out metastable or at or beyond a band's edge. Against 18 measured binding energies HSE06 missed by 0.21 eV on average and by at most 0.74, nearly always binding too strongly. Other functionals' values weren't checked against measurements. Levels in wide-gap oxides and nitrides are probably less sure, since they move with the share of exact exchange. The large cell moved about 95% of r²SCAN's levels and bindings by 0.09 eV or less, though it tends to move a layered host's further. Searching 61 defects again, with three times the random moves, found a lower state in HSE06 for 5 of them, by 0.2 to 0.5 eV, and at 7 of 183 stable charges.", "definitions": "The two parts are nearest neighbours of their kinds of site, and an interstitial lies beside its partner or on an atom beside it. A binding energy is the separate parts' energy less the pair's, so it's positive where they attract. At a fixed charge the parts share it in the cheapest way that their counted states allow, which may leave a hole (h⁺) or an electron (e⁻) to the crystal. At a given Fermi level each has its own stable charge, and electrons come and go at that level. A neutral defect is the lowest of its neutral state and its charged ones with their carriers given to the crystal, at the band's edge or self-trapped. Each charge has the lowest sites, shape and spin that were found for it, so a level may join states on unlike sites. Levels are thermodynamic. Stable charges, structures and unlabelled values are HSE06's. A level at or just beyond an edge is of a localised state, and may lie inside the real gap, above all where HSE06's is too narrow. Another functional's values are for the same charges, from its own valence band, and may lie outside its own gap. They're left out where no such state was obtained in it, or its lowest isn't counted. A state isn't counted if a carrier has over 30% of its weight spread on the far half of the atoms, so shallow, hydrogen-like levels are missing, and such a donor or acceptor shows as charged across the gap. Nor is one in which the host breaks down at an extreme charge, by joining its anions with more holes than the parts bring or by further atoms leaving their sites, though most that have a milder charge's shape do count, as do most pairs with v_O at +2. Such states weren't searched in full. A state's energy is its cell's less the perfect cell's, with its electrons exchanged at the valence band's top and no reservoir for its atoms. Its nearest atoms are in Å from its middle. An atom's moment is the spin in its share of the cell, which can be a neighbour's dangling bond's. A small v is a vacancy.", "notes_with_values_in_HSE06_unless_they_name_another_method": ["Some of these results are doubtful; see the notes after them."], "band_gap_eV": {"HSE06": 5.69, "PBE0": 6.45, "r2SCAN": 4.59}, "binding_energies": {"at_fixed_charge": [{"reaction": "La_Hf(+1) + Si_Hf(+1) → La_Hf–Si_Hf(+2)", "doubt": "Undecided, since in HSE06 it would move by +0.6 eV with the rearranged states that aren't counted.", "binding_eV": {"HSE06": 0.94, "PBE0": 0.95}}, {"reaction": "La_Hf(0) + Si_Hf(0) → La_Hf–Si_Hf(0)", "binding_eV": {"HSE06": 1.31, "PBE0": 1.32, "r2SCAN": 1.35, "r2SCAN_in_the_large_cell": 1.31}}, {"reaction": "La_Hf(-1) + Si_Hf(0) → La_Hf–Si_Hf(-1)", "binding_eV": {"HSE06": 0.81, "PBE0": 0.82, "r2SCAN": 0.84, "r2SCAN_in_the_large_cell": 0.79}}, {"reaction": "La_Hf(-1) + Si_Hf(-2) → La_Hf–Si_Hf(-3)", "binding_eV": {"HSE06": 0.03, "PBE0": 0.03, "r2SCAN": 0.03, "r2SCAN_in_the_large_cell": -0.02}}], "by_fermi_level_in_HSE06": [{"fermi_level": "the host's own trapped hole's", "reaction": "La_Hf(+2) + Si_Hf(+1) + e⁻ → La_Hf–Si_Hf(+2)", "doubt": "Undecided, since in HSE06 it would move by +0.5 eV with the rearranged states that aren't counted.", "binding_eV": {"HSE06": 0.83}}, {"fermi_level": "mid-gap", "reaction": "La_Hf(-1) + Si_Hf(0) → La_Hf–Si_Hf(-1)", "binding_eV": {"HSE06": 0.81}}, {"fermi_level": "the conduction band's bottom", "reaction": "La_Hf(-1) + Si_Hf(-2) → La_Hf–Si_Hf(-3)", "binding_eV": {"HSE06": 0.03}}], "between_neutral_defects_in_HSE06": {"binding_eV": {"HSE06": 1.31}, "with_their_carriers_in_the_crystal": []}}, "stable_charges_in_HSE06": [2, 0, -1, -3], "charge_transition_levels": [{"transition": "(+2/0)", "above_valence_band_eV": {"HSE06": 0.34, "PBE0": 0.71}, "below_conduction_band_in_HSE06_eV": 5.35}, {"transition": "(0/-1)", "above_valence_band_eV": {"HSE06": 1.24, "PBE0": 1.62, "r2SCAN": 0.65, "r2SCAN_in_the_large_cell": 0.69}, "below_conduction_band_in_HSE06_eV": 4.45}, {"transition": "(-1/-3)", "above_valence_band_eV": {"HSE06": 5.24, "PBE0": 5.64, "r2SCAN": 4.52, "r2SCAN_in_the_large_cell": 4.53}, "below_conduction_band_in_HSE06_eV": 0.45}], "levels_of_metastable_charges_between": [{"transition": "(+2/+1)", "above_valence_band_eV": {"HSE06": 0.35, "PBE0": 0.72}, "below_conduction_band_in_HSE06_eV": 5.34}, {"transition": "(+1/0)", "above_valence_band_eV": {"HSE06": 0.33, "PBE0": 0.71}, "below_conduction_band_in_HSE06_eV": 5.36}, {"transition": "(-1/-2)", "above_valence_band_eV": {"HSE06": 5.33, "r2SCAN": 4.57}, "below_conduction_band_in_HSE06_eV": 0.36}, {"transition": "(-2/-3)", "above_valence_band_eV": {"HSE06": 5.15, "r2SCAN": 4.47}, "below_conduction_band_in_HSE06_eV": 0.54}], "parts_alone": {"La_Hf": {"stable_charges_in_HSE06": [2, 1, 0, -1], "charge_transition_levels": [{"transition": "(+2/+1)", "above_valence_band_eV": {"HSE06": 0.21, "PBE0": 0.59}, "below_conduction_band_in_HSE06_eV": 5.48}, {"transition": "(+1/0)", "above_valence_band_eV": {"HSE06": 0.35, "PBE0": 0.73}, "below_conduction_band_in_HSE06_eV": 5.34}, {"transition": "(0/-1)", "above_valence_band_eV": {"HSE06": 0.74, "PBE0": 1.12, "r2SCAN": 0.15, "r2SCAN_in_the_large_cell": 0.17}, "below_conduction_band_in_HSE06_eV": 4.95}]}, "Si_Hf": {"stable_charges_in_HSE06": [1, 0, -1, -2], "charge_transition_levels": [{"transition": "(+1/0)", "above_valence_band_eV": {"HSE06": 0.7, "PBE0": 1.07, "r2SCAN": 0.11, "r2SCAN_in_the_large_cell": 0.09}, "below_conduction_band_in_HSE06_eV": 4.99}, {"transition": "(0/-1)", "above_valence_band_eV": {"HSE06": 4.7, "PBE0": 5.1, "r2SCAN": 3.89, "r2SCAN_in_the_large_cell": 3.93}, "below_conduction_band_in_HSE06_eV": 0.98}, {"transition": "(-1/-2)", "above_valence_band_eV": {"HSE06": 4.99, "PBE0": 5.39, "r2SCAN": 4.33, "r2SCAN_in_the_large_cell": 4.33}, "below_conduction_band_in_HSE06_eV": 0.69}]}}, "states": [{"method": "HSE06", "charge": 2, "stable_for_fermi_levels_eV": [0.0, 0.34], "net_spin_μB": 3, "structure": "One La lies on a 7-fold site of Hf, with 7 O at 2.31 to 2.74 Å. One Si lies 0.52 Å from a 7-fold site of Hf, with 5 O at 1.70 to 1.81 Å. Those two atoms are 4.08 Å apart. Its largest moments, in μB, are 0.81 on O, 0.69 on O, 0.54 on O, 0.40 on O, 0.27 on O and 0.17 on O.", "energy_eV": {"HSE06": 24559.609}, "of_which_Kumagai_Oba_correction_eV": -0.061, "nearest_atoms": ["La -1.44 -1.45 -0.03", "Si 1.44 1.45 0.03", "O 0.15 2.51 0.34", "O 2.43 2.17 -1.16", "O 1.93 0.05 0.88", "O 0.13 0.63 -0.86", "O 2.35 2.32 1.32", "O -2.40 -2.99 -1.45", "O -0.78 -0.68 2.05", "O 0.62 -2.47 0.46", "O -2.71 -0.28 -1.65", "O -3.23 -0.25 1.11", "O -2.77 -3.02 1.30", "O 2.43 -0.52 -1.66", "O 0.64 1.68 -3.07", "O 2.46 -2.78 1.41", "O 0.98 2.78 -4.94"], "next_state_found": {"method": "HSE06", "higher_by_eV": {"HSE06": 0.0}, "net_spin_μB": 1, "structure": "One La lies on a 7-fold site of Hf, with 7 O at 2.31 to 2.74 Å. One Si lies 0.52 Å from a 7-fold site of Hf, with 5 O at 1.70 to 1.81 Å. Those two atoms are 4.08 Å apart. Its largest moments, in μB, are 0.81 on O, 0.69 on O, -0.54 on O, -0.40 on O, 0.27 on O and 0.17 on O. With opposed moments it may be a broken-symmetry stand-in, in which case the true spin state and the gaps to other spins may differ."}}, {"method": "HSE06", "charge": 1, "stable_for_fermi_levels_eV": null, "net_spin_μB": 2, "structure": "One La lies 0.34 Å from a 7-fold site of Hf, with 7 O at 2.28 to 2.60 Å. One Si lies 0.46 Å from a 7-fold site of Hf, with 5 O at 1.67 to 1.83 Å. Those two atoms are 3.75 Å apart. Its largest moments, in μB, are 0.53 on O, 0.52 on O, 0.42 on O and 0.41 on O.", "energy_eV": {"HSE06": 24559.955}, "of_which_Kumagai_Oba_correction_eV": -0.112}, {"method": "HSE06", "charge": 0, "stable_for_fermi_levels_eV": [0.34, 1.24], "net_spin_μB": 1, "structure": "One La lies 0.35 Å from a 7-fold site of Hf, with 7 O at 2.22 to 2.60 Å. One Si lies 0.45 Å from a 7-fold site of Hf, with 5 O at 1.67 to 1.84 Å. Those two atoms are 3.74 Å apart. Its largest moments, in μB, are 0.54 on O and 0.41 on O.", "energy_eV": {"HSE06": 24560.28}, "of_which_Kumagai_Oba_correction_eV": 0, "nearest_atoms": ["La -1.23 1.39 0.25", "Si 1.23 -1.39 -0.25", "O -0.28 -2.11 -0.33", "O 0.95 0.04 0.68", "O 2.30 -2.40 -1.23", "O 1.99 -2.27 1.16", "O 0.69 -0.42 -1.72", "O -0.31 3.31 -0.39", "O -2.26 -0.05 -1.19", "O -0.62 2.22 2.36", "O -2.67 -0.08 1.58", "O -2.65 2.65 -1.37", "O -3.07 2.71 1.39", "O 3.12 0.20 -1.16", "O 2.76 0.22 1.74"], "next_state_found": {"method": "HSE06", "higher_by_eV": {"HSE06": 0.07}, "net_spin_μB": 1, "structure": "One O lies between the sites, with 1 Si at 1.73 Å, 3 O at 2.08 to 2.53 Å, 1 Hf at 2.18 Å and 1 La at 2.55 Å. One La lies 0.41 Å from a 7-fold site of Hf, with 8 O at 2.22 to 2.91 Å. One Si lies 0.55 Å from a 7-fold site of Hf, with 5 O at 1.69 to 1.92 Å. A 3-fold site of O is empty, 1.07 Å from the O, 1.66 Å from the La and 2.47 Å from the Si. Its largest moments, in μB, are 0.64 on O and 0.32 on O."}}, {"method": "HSE06", "charge": -1, "stable_for_fermi_levels_eV": [1.24, 5.24], "net_spin_μB": 0, "structure": "One La lies 0.30 Å from a 7-fold site of Hf, with 8 O at 2.22 to 3.01 Å. One Si lies 0.55 Å from a 7-fold site of Hf, with 4 O at 1.62 to 1.70 Å. Those two atoms are 3.08 Å apart.", "energy_eV": {"HSE06": 24561.519}, "of_which_Kumagai_Oba_correction_eV": 0.285, "nearest_atoms": ["La -0.88 0.10 -1.26", "Si 0.88 -0.10 1.26", "O -0.37 0.89 0.95", "O 0.17 -1.46 1.91", "O 1.10 -0.75 -0.26", "O 1.88 0.90 2.19", "O 0.14 1.96 -1.92", "O -1.92 -1.36 -2.68", "O -2.26 -1.40 0.10", "O -2.26 1.35 -2.90", "O -2.70 1.42 -0.11", "O 2.61 -1.42 2.78", "O 2.62 1.54 -0.30"], "next_state_found": {"method": "HSE06", "higher_by_eV": {"HSE06": 0.02}, "net_spin_μB": 0, "structure": "One La lies 0.34 Å from a 7-fold site of Hf, with 7 O at 2.24 to 2.54 Å. One Si lies 0.42 Å from a 7-fold site of Hf, with 5 O at 1.68 to 1.85 Å. Those two atoms are 3.66 Å apart."}}, {"method": "HSE06", "charge": -2, "stable_for_fermi_levels_eV": null, "net_spin_μB": 1, "structure": "One La lies on a 7-fold site of Hf, with 7 O at 2.22 to 2.46 Å. One Si lies 0.64 Å from a 7-fold site of Hf, with 3 O at 1.63 to 1.69 Å. Those two atoms are 3.81 Å apart. Its largest moments, in μB, are 0.60 on Si.", "energy_eV": {"HSE06": 24566.847}, "of_which_Kumagai_Oba_correction_eV": 0.728}, {"method": "HSE06", "charge": -3, "stable_for_fermi_levels_eV": [5.24, 5.69], "net_spin_μB": 0, "structure": "One La lies on a 7-fold site of Hf, with 7 O at 2.22 to 2.47 Å. One Si lies 0.53 Å from a 7-fold site of Hf, with 3 O at 1.71 to 1.83 Å. Those two atoms are 3.73 Å apart.", "energy_eV": {"HSE06": 24571.993}, "of_which_Kumagai_Oba_correction_eV": 1.359, "nearest_atoms": ["La -1.17 -1.43 0.25", "Si 1.17 1.43 -0.25", "O -0.28 0.55 -0.40", "O 0.46 2.82 0.56", "O 0.86 1.99 -1.97", "O 0.71 -2.51 0.72", "O -2.05 -2.98 -1.24", "O -0.46 -0.71 2.41", "O -2.92 -0.18 1.39", "O -2.46 -3.04 1.55", "O -2.50 -0.25 -1.46", "O 3.45 2.52 -1.30", "O 2.92 2.43 1.73", "O 2.89 -0.50 -1.39", "O 2.42 -0.42 1.53", "Hf -0.86 0.84 -2.34"], "next_state_found": {"method": "HSE06", "higher_by_eV": {"HSE06": 0.16}, "net_spin_μB": 0, "structure": "One La lies 0.31 Å from a 7-fold site of Hf, with 7 O at 2.24 to 2.50 Å. One Si lies 0.53 Å from a 7-fold site of Hf, with 3 O at 1.75 to 1.81 Å. Those two atoms are 3.34 Å apart."}}, {"method": "HSE06", "charge": -4, "stable_for_fermi_levels_eV": null, "net_spin_μB": 1, "structure": "One La lies on a 7-fold site of Hf, with 7 O at 2.22 to 2.51 Å. One Si lies 0.54 Å from a 7-fold site of Hf, with 3 O at 1.71 to 1.83 Å. Those two atoms are 3.68 Å apart. No atom near it has a moment of 0.1 μB.", "energy_eV": {"HSE06": 24578.318}, "of_which_Kumagai_Oba_correction_eV": 2.071}, {"method": "HSE06", "charge": -5, "stable_for_fermi_levels_eV": null, "net_spin_μB": 0, "structure": "One Si lies 0.86 Å from a 7-fold site of Hf, with 4 O at 1.61 to 1.68 Å. One La lies on a 7-fold site of Hf, with 7 O at 2.25 to 2.51 Å. Those two atoms are 3.93 Å apart.", "energy_eV": {"HSE06": 24585.395}, "of_which_Kumagai_Oba_correction_eV": 2.886}], "search": {"charges_tried": [-5, -4, -3, -2, -1, 0, 1, 2], "r2SCAN_relaxations_in_the_small_cell": 505, "r2SCAN_relaxations_in_the_main_cell": 63, "HSE06_relaxations": 46}, "host_crystal": {"lattice": "relaxed in r²SCAN", "primitive_cell_Å": ["5.1140 0.0000 -0.0063", "0.0000 5.1815 0.0000", "-0.8642 0.0000 5.2243"], "atoms_Å": ["Hf 0.8923 0.2168 1.5230", "Hf 3.3574 4.9648 3.6950", "Hf 3.7896 2.8075 1.0828", "Hf 0.4602 2.3740 4.1351", "O -0.1845 3.8465 2.7241", "O 4.4343 1.3350 2.4938", "O 4.0022 1.2557 5.1060", "O 0.2476 3.9258 0.1120", "O 1.6318 0.8613 3.4243", "O 2.6180 4.3202 1.7937", "O 2.1859 3.4521 4.4058", "O 2.0639 1.7294 0.8121"], "static_permittivity_in_r2SCAN_xx_yy_zz": [19.8, 18.3, 15.0], "supercells": {"small": {"atoms": 96, "nearest_image_Å": 10.6}, "main": {"atoms": 144, "nearest_image_Å": 12.4, "matrix": [[-1, 2, -1], [1, 2, 1], [2, -1, -1]], "k_point": [0.23, -0.23, -0.208]}, "large": {"atoms": 288, "nearest_image_Å": 15.9}}}, "notes_on_the_results": {"notes_with_values_in_HSE06_unless_they_name_another_method": ["La_Hf–Si_Hf(+2) has another spin within 0.1 eV, so its spin is undecided.", "La_Hf–Si_Hf(-3) has more electrons than such parts usually hold, near the conduction band, so some may be the host's own.", "La_Hf–Si_Hf(+1) has a state in which atoms of the host have joined or left their sites to take the further holes, which isn't counted. It would lie under the less positive charges for a Fermi level below 1.37 eV.", "La_Hf–Si_Hf(+2) has a state in which atoms of the host have joined or left their sites to take the further holes, which isn't counted. It would lie under the less positive charges for a Fermi level below 0.87 eV. The state that is given lies 1.06 eV above it.", "La_Hf(+1) has a state in which atoms of the host have joined or left their sites to take the further holes, which isn't counted. It would lie under the less positive charges for a Fermi level below 0.79 eV. The state that is given lies 0.49 eV above it.", "La_Hf(+2) has a state in which atoms of the host have joined or left their sites to take the further holes, which isn't counted. It would lie under the less positive charges for a Fermi level below 0.55 eV. The state that is given lies 0.54 eV above it.", "Si_Hf(-2) has more electrons than such parts usually hold, near the conduction band, so some may be the host's own.", "In HSE06 the host traps a hole by itself, 0.10 eV from the band's edge, so a further one that a defect holds no more than 0.05 eV deeper isn't counted."]}, "run_times": ["search of many r²SCAN relaxations, four at a time, in the small cell, 10 runs (96 atoms): 2,140 to 7,194 s each on 16 vCPUs (AMD EPYC, Intel Xeon).", "r²SCAN relaxation, in the main cell, 65 runs: 79 to 787 s each on 8 vCPUs (AMD EPYC, Intel Xeon).", "HSE06 band edges, in the primitive cell (12 atoms): 17 s on 32 vCPUs (AMD EPYC).", "r²SCAN band edges, in the primitive cell, 2 runs (12 atoms): 8 to 42 s each on 32 vCPUs (AMD EPYC).", "HSE06 relaxation, in the main cell, 47 runs: 7 to 34 s each on one H100.", "r²SCAN relaxation, in the large cell: 94 s on 32 vCPUs (AMD EPYC).", "r²SCAN relaxation, in the large cell, 5 runs: 7 to 18 s each on one H100.", "PBE0 relaxation, in the main cell, 6 runs: 6 to 17 s each on one H100.", "PBE0 band edges, in the primitive cell (12 atoms): 15 s on 32 vCPUs (AMD EPYC)."]}